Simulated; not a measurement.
{"formula": "K2Ag4S3", "space_group": "C2/m", "property": "effective masses", "method": {"name": "r²SCAN without spin–orbit coupling or phonons, as the bare bands' conductivity masses, averaged over each edge's carriers at 300 K", "program": "The DFT code and BoltzTraP2 26.3.1"}, "notes": ["A carrier's mass is the harmonic mean over directions.", "The distance to the next band is the least at one k-point, among the states within 0.1 eV of the edge.", "The remaining notes are on the crystal's structure and ground state.", "r²SCAN puts Cu's and Ag's filled d levels too high, so such a compound's gap is typically 0.6 to 1.1 eV too narrow, and can close."], "caution": "Some of these results are doubtful; see the notes after them.", "values": {"electron_mass_mₑ": 0.34, "electron_masses_by_direction_mₑ": {"along b": 0.24, "at 16° from [10−1]": 0.37, "at 9° from [101]": 0.51}, "electron_density_of_states_mass_mₑ": 0.32, "effective_density_of_conduction_states_at_300_K_per_cm3": 4.6e+18, "conduction_bottom_at": "Γ", "distance_to_the_next_conduction_band_eV": 1.05, "hole_mass_mₑ": 0.46, "hole_masses_by_direction_mₑ": {"along b": 0.18, "along c": 1.4, "normal to the bc plane": 5.1}, "hole_density_of_states_mass_mₑ": 0.91, "effective_density_of_valence_states_at_300_K_per_cm3": 2.2e+19, "valence_top_at": "Γ", "distance_to_the_next_valence_band_eV": 0.2}, "structure": {"cell": {"a": 17.573, "b": 4.265, "c": 11.586, "beta": 108.25}, "sites": [["K", "4i", 0.1679, 0, 0.3404], ["K", "4i", 0.3134, 0, 0.1587], ["Ag", "4i", 0.092, 0, 0.0111], ["Ag", "4i", 0.0888, 0, 0.5848], ["Ag", "4i", 0.4777, 0, 0.8677], ["Ag", "4i", 0.4868, 0, 0.6223], ["S", "4i", 0.0332, 0, 0.7753], ["S", "4i", 0.3378, 0, 0.886], ["S", "4i", 0.354, 0, 0.4595]], "relaxed_in": "r²SCAN", "starting_structure": "a measured one from the Crystallography Open Database"}, "ground_state": {"method": "r²SCAN", "program": "dft", "energy_above_hull_meV_per_atom": 0, "magnetic_order": "none"}, "notes_on_the_results": {"notes": ["The gap of these bands, 0.38 eV, is well under HSE06's with spin–orbit coupling, 0.87, so a light band's mass is probably too light."], "on_the_method": {"known_error": "These bands' gap is far from HSE06's, which our tests don't cover, and a light band's mass can then be off by a factor of two or more."}}, "run_times": {"this_property": ["r²SCAN single point with band energies, 6 runs (18 atoms, 60 k-points): from 12 s (bands at 36 k-points) to 36 s (bands at 320 k-points) on 16 vCPUs (AMD EPYC), summing to 2.6 min.", "BoltzTraP2, band interpolation and Boltzmann transport (18 atoms, 4 bands, 626 irreducible k-points): 15 s on 4 vCPUs (AMD EPYC).", "Together these used 43 vCPU-minutes."]}}